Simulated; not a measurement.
{"series": "Core levels after a step on bare TiN(100): MCl₄ dissociates at its bond to Cl", "what_changes": "the central atom M", "about": "These values are gathered from the members' own records, and the series may have further members that aren't given here. A pair of members is compared in the methods that have both. The methods disagree on it if two put it in opposite orders, each by more than any stated margin, and it's otherwise too close to tell if one is within that margin. Signs are counted likewise. A percentage is null where the mean size is within the margin. Agreement between methods doesn't show that they're right.", "quantities": [{"quantity": "Cl 2p3/2 binding energy from the Fermi level, in eV", "methods_and_checks": ["Plane-wave PAW DFT in VASP 6.6.1, as the difference of total energies with and without a core hole, corrected on a surface for the hole's periodic images. Each functional takes the same structure, which r²SCAN+rVV10 in our DFT code relaxed, mostly from a learned potential's proposal. Each element's binding energies are tied to one measured line, so the functionals' agreement on their size shows little, and it's their changes between members that test them. The runs have a frozen core, and on our test molecules r²SCAN's 2p shifts of Al, Si, P and S were on average 6 to 7% larger than all-electron PySCF's, by up to 0.6 eV, and some metals' were off by as large a share or more. A small shift whose initial- and final-state parts nearly cancel can be off by a larger one. A member with unlike atoms of an element gives the sort that its note names. Unless the quantity names an element, that atom can be of another element from one member to the next, as the one that binds comes first. Outside metals each face has its own zero, its vacuum level, so a change of binding energy between faces includes that of their potentials, and spectra wouldn't show it as it stands. Members can differ in their site and coverage, and their own records have the known errors."], "members": [{"member": "Hf", "note": "2p3/2 of Cl, bonded to Ti of the surface; its own record has a doubt; its sort is unchecked against measurements", "r²SCAN": 198.08, "RPBE": 198.05, "PBEsol": 198.03}, {"member": "Ti", "note": "2p3/2 of Cl, bonded to Ti of the surface; its own record has a doubt; its sort is unchecked against measurements", "r²SCAN": 197.95, "RPBE": 198.02, "PBEsol": 198.0}, {"member": "Zr", "note": "2p3/2 of Cl, bonded to Ti of the surface; its sort is unchecked against measurements", "r²SCAN": 198.07, "RPBE": 198.05, "PBEsol": 198.02}], "agreement": {"margin": 0.1, "all methods": {"on_each_member's_sign": {"agree": 3, "disagree": 0}, "on_each_pair's_order": {"agree": 0, "disagree": 0, "too_close_to_tell": 3}}, "RPBE against r²SCAN": {"on_each_member's_sign": {"agree": 3, "disagree": 0}, "on_each_pair's_order": {"agree": 0, "disagree": 0, "too_close_to_tell": 3}, "mean_difference": 0.00667, "mean_absolute_difference_as_percent_of_the_mean_size": 0.0, "mean_absolute_difference_in_changes_between_members_as_percent_of_their_mean_size": null}, "PBEsol against r²SCAN": {"on_each_member's_sign": {"agree": 3, "disagree": 0}, "on_each_pair's_order": {"agree": 0, "disagree": 0, "too_close_to_tell": 3}, "mean_difference": -0.0167, "mean_absolute_difference_as_percent_of_the_mean_size": 0.0, "mean_absolute_difference_in_changes_between_members_as_percent_of_their_mean_size": null}}}, {"quantity": "shift from the substrate's own line, of a surface atom that the species has changed, in eV", "methods_and_checks": ["Plane-wave PAW DFT in VASP 6.6.1, as the difference of total energies with and without a core hole, corrected on a surface for the hole's periodic images. Each functional takes the same structure, which r²SCAN+rVV10 in our DFT code relaxed, mostly from a learned potential's proposal. Each element's binding energies are tied to one measured line, so the functionals' agreement on their size shows little, and it's their changes between members that test them. The runs have a frozen core, and on our test molecules r²SCAN's 2p shifts of Al, Si, P and S were on average 6 to 7% larger than all-electron PySCF's, by up to 0.6 eV, and some metals' were off by as large a share or more. A small shift whose initial- and final-state parts nearly cancel can be off by a larger one. A member with unlike atoms of an element gives the sort that its note names. Unless the quantity names an element, that atom can be of another element from one member to the next, as the one that binds comes first. Outside metals each face has its own zero, its vacuum level, so a change of binding energy between faces includes that of their potentials, and spectra wouldn't show it as it stands. Members can differ in their site and coverage, and their own records have the known errors."], "members": [{"note": "2p3/2 of surface Ti bonded to 5 N, and to Cl of the species; the mean of 3 at 0.01 and 1 at 0.53 in r²SCAN; its own record has a doubt; its sort is unchecked against measurements", "r²SCAN": 0.14, "RPBE": 0.11, "PBEsol": 0.11}, {"note": "2p3/2 of surface Ti bonded to 5 N, and to Cl of the species; the mean of 2 at 0.05 and 1 at 0.59 in r²SCAN; its own record has a doubt; its sort is unchecked against measurements"}, {"note": "2p3/2 of surface Ti bonded to 5 N, and to Cl of the species; the mean of 3 at 0.07 and 1 at 0.55 in r²SCAN; its sort is unchecked against measurements", "r²SCAN": 0.19, "RPBE": 0.15, "PBEsol": 0.15}]}]}